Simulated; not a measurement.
{"property": "cleavage", "host": "TiSi2", "host_structure": "C54", "plane": "(0 0 1)", "series": ["The cleavage of C54 TiSi2", "The cleavage of C54 crystals on (0 0 1)"], "definition": "The work of separation is the energy to part the crystal at a cut, per unit area, and so is the sum of the two new faces' energies. The rigid one moves the two sides apart with no atom relaxed, and the traction is its slope with the opening. The cut is the one with the lowest relaxed work that was found in the plane's own cell, and the lowest work also counts any wider cell that was searched. Griffith's toughness is the stress intensity at which a sharp mode-I crack on this plane releases the lowest work, by anisotropic elasticity in plane strain. It is given as a range over the directions of the crack's front. It leaves out lattice trapping and plastic flow, so a ductile metal's real toughness is far higher. The z axis is the plane's normal, so a slab's upper face is (0 0 1).", "method": "r²SCAN in VASP 6.6.1 (a patched build), on 24 atoms that are 17.0 Å thick, in a cell of 4.76 × 4.76 Å at 60°, with about 12.5 Å of vacuum once they're apart. The learned potential PET-MAD ranked 3 cuts of the plane's own cell, and searched the lowest for other forms, in 92 relaxations from shakes and bursts of heat. It searched 3 doubled cells likewise, for reconstructions and stepped cuts, in 1080 more. r²SCAN then relaxed the starts that are listed, and every value and structure here is DFT's. No atom was added or removed, and a reconstruction of a longer period would be missed. Proposed forms in which a layer peels off were left out, since in a metastable crystal they begin another phase. So were clean faces on which the search's heat or hard shakes had put an atom on another element's site, or sunk one metal below another, which takes diffusion. The slab's middle, with 6 of its atoms, was held as in the crystal. The rest was relaxed on 25 k-points, and the energy is on 64 k-points, with Methfessel–Paxton smearing of 0.2 eV and, where its faces differ, a dipole correction. A relaxation had that only if the slab has a gap and its two vacuum levels differ by over 1 eV. The closed cell has the same points in the plane, and its cut was opened by lengthening its third vector, with fewer points along that as it opens, which can move the curve's tail by up to 3% of the work. All values are from plane waves to 600 eV and the PAW datasets Ti_sv_GW and Si. Stresses were corrected for the basis's Pulay stress. Moments, parallel on each face, were tried on any d elements among the atoms that lose bonds. A magnetic state is given if it's over 4 meV lower, so where moments are just setting in, a traction can be too high by a few per cent of the peak. PBEsol, RPBE and r²SCAN+rVV10 repeated the key energies, and the traction at r²SCAN's peak, as single points on its structures, strained to their own lattices, but for r²SCAN+rVV10, which is on r²SCAN's. The other functionals had the starting moments of r²SCAN's magnetic states, and tried no others. Bader's charges are from critic2. Neighbours are listed out to 3.07 Å, or to 1.22 times the nearest one's distance if that is more, and gaps are those on the k-mesh. There is no spin–orbit coupling, zero-point motion or temperature.", "known_errors": "The main method missed its check against published measurements, most of them taken from abstracts or at second hand: Griffith's toughness was off by 64% (1.3 MPa√m) at the median of 12 measured planes of metallic crystals, and too low in 9, as plastic flow adds to the real one, and the order was right in 60% of the pairs whose measurements differ by over 30%. The plane of lowest toughness was one that is seen to cleave most readily in 36 of 47 crystals. In a sample of planes, a finer k-mesh or a thicker slab moved the work by under 1%, but by 3% where a face reconstructs deeply. Single points in a second code, our DFT code, on the same structures gave most works within 2%, and all within about 4%. With dispersion a slab still attracts its images: twice the vacuum raised such functionals' works by up to 0.013 J/m², which is 3% of a layered crystal's. A harder search of the wider cells was then added wherever a wider form competes, except in metallic elements, but such a plane may have a still lower one. The traction is that of the cut of the lowest rigid work, and on the learned potential another cut's peak is over 10% lower in 4% of planes.", "rigid_work_of_separation_J_per_m2": {"r2SCAN": 4.06, "PBEsol": 4.29, "RPBE": 3.53, "r2SCAN+rVV10": 4.53}, "relaxed_work_of_separation_J_per_m2": {"r2SCAN": 4.01, "PBEsol": 4.28, "RPBE": 3.5, "r2SCAN+rVV10": 4.49}, "agreement_on_the_lowest_work": "The methods span 0.99 J/m², or 24% of their mean size.", "peak_traction_GPa": {"r2SCAN": 35.7, "PBEsol": 36.6, "RPBE": 32.2, "r2SCAN+rVV10": 36.6}, "agreement_on_the_traction": "The methods span 4.4 GPa, or 12% of their mean size.", "opening_at_the_peak_r2SCAN_ang": 0.51, "Griffith_toughness_r2SCAN_MPa_sqrt_m": [1.12, 1.21], "stiffness_along_the_normal_r2SCAN_GPa": 440, "cut": {"bonds_broken_in_the_cell": "2 Si–Si of 2.52 Å, 4 Ti–Si of 2.55 Å", "outermost_atoms": "1 Ti + 2 Si on both faces", "gap_between_its_atomic_planes_ang": 2.13, "bonds_broken_per_nm2": 30.5, "rigid_work_per_broken_bond_r2SCAN_eV": 0.83}, "perfect_crystal_r2SCAN": {"space_group": "Fddd (70)", "conventional_cell_to_which_the_indices_refer": {"a_ang": 8.234, "b_ang": 4.782, "c_ang": 8.514}, "atoms": [{"element": "Ti", "neighbours_ang": "4 Si at 2.545, 4 Si at 2.740, 2 Si at 2.778", "bader_charge_e": 1.22}, {"element": "Si", "neighbours_ang": "2 Si at 2.519, 2 Ti at 2.545, 1 Si at 2.678, 2 Ti at 2.740, 1 Ti at 2.778, 2 Si at 2.791", "bader_charge_e": -0.61}]}, "rigid_opening_r2SCAN": {"columns": ["opening_ang", "energy_J_per_m2", "traction_GPa"], "rows": ["0 | 0.0 | -0.21", "0.15 | 0.165 | 20.3", "0.3 | 0.563 | 31.3", "0.45 | 1.07 | 35.4", "0.51 | 1.284 | 35.7", "0.6 | 1.603 | 35.0", "0.8 | 2.253 | 29.1", "1.05 | 2.86 | 19.7", "1.4 | 3.376 | 10.5", "1.9 | 3.719 | 4.22", "2.6 | 3.934 | 1.56", "3.6 | 4.026 | 0.45", "apart | 4.056 | –"]}, "starts_on_the_coarser_mesh_r2SCAN": [{"start": "the rigid cut", "work_J_per_m2": 4.01, "ended": "as the one given"}, {"start": "the rigid cut", "cut": {"bonds_broken_in_the_cell": "2 Si–Si of 2.52 Å, 4 Ti–Si of 2.55 Å, 1 Si–Si of 2.68 Å, 2 Ti–Si of 2.74 Å, 1 Ti–Si of 2.78 Å, 2 Si–Si of 2.79 Å", "outermost_atoms": "1 Si on the upper face and 1 Ti + 1 Si on the lower", "shape": "it shares one atomic plane's atoms between the sides"}, "work_J_per_m2": 4.58}, {"start": "a shake of the best", "work_J_per_m2": 4.01}], "relaxed_slab_r2SCAN": {"work_function_eV": 3.56, "outermost_atoms_of_either_face": [{"element": "Ti", "depth_ang": 0.0, "moved_outwards_ang": -0.01, "moved_sideways_ang": 0.0, "neighbours_ang": "2 Si at 2.553, 2 Si at 2.637, 2 Si at 2.801, 2 Si at 2.824", "bader_charge_e": 1.2}, {"element": "Si", "depth_ang": 0.02, "moved_outwards_ang": -0.03, "moved_sideways_ang": 0.1, "neighbours_ang": "1 Si at 2.464, 1 Ti at 2.558, 1 Si at 2.596, 1 Ti at 2.637, 1 Si at 2.682, 1 Ti at 2.801, 1 Ti at 2.824, 1 Si at 2.996", "bader_charge_e": -0.63}, {"element": "Ti", "depth_ang": 2.09, "moved_outwards_ang": 0.03, "moved_sideways_ang": 0.0, "neighbours_ang": "2 Si at 2.558, 2 Si at 2.575, 2 Si at 2.733, 2 Si at 2.747, 2 Si at 2.779", "bader_charge_e": 1.22}, {"element": "Si", "depth_ang": 2.14, "moved_outwards_ang": -0.02, "moved_sideways_ang": 0.01, "neighbours_ang": "1 Si at 2.464, 1 Si at 2.517, 1 Ti at 2.540, 1 Ti at 2.553, 1 Si at 2.677, 1 Ti at 2.733, 1 Ti at 2.747, 1 Si at 2.778, 1 Ti at 2.779, 1 Si at 2.805", "bader_charge_e": -0.59}], "structure": {"cell_ang": [[4.761, 0.0, 0.0], [2.36, 4.135, 0.0], [0.0, 0.0, 27.4]], "atoms_ang": ["Ti 1.201 -2.067 6.256", "Si 1.114 -7.539 6.275", "Si -1.032 -9.001 6.275", "Ti 0.062 -12.405 8.349", "Si 0.060 -6.868 8.398", "Si 2.382 -5.537 8.398", "Ti 2.401 -4.135 10.516", "Si 2.391 -9.652 10.521", "Si 0.093 -11.022 10.521", "Ti 1.262 -14.472 12.636", "Si 1.264 -8.942 12.636", "Si 3.580 -7.598 12.636", "Ti 3.602 -6.202 14.764", "Si 3.600 -11.733 14.764", "Si 1.284 -13.077 14.764", "Ti 2.463 -16.540 16.884", "Si 2.473 -11.022 16.879", "Si 4.771 -9.652 16.879", "Ti 4.802 -8.270 19.051", "Si 4.804 -13.807 19.002", "Si 2.481 -15.137 19.002", "Ti 3.663 -18.607 21.144", "Si 3.750 -13.136 21.125", "Si 5.896 -11.674 21.125"]}}, "run_times": ["r²SCAN relaxation of the crystal, in VASP (6 atoms): 535 s on 32 vCPUs (AMD EPYC).", "a search of cuts and their faces on the learned potential PET-MAD (24 atoms): 373 s on 16 vCPUs (AMD EPYC).", "r²SCAN relaxation of a slab, in VASP, 2 runs (24 atoms): 1,370 to 2,391 s each on 32 vCPUs (AMD EPYC, Intel Xeon).", "r²SCAN trial of moments, in VASP (24 atoms): 549 s on 32 vCPUs (Intel Xeon).", "r²SCAN relaxation of a slab, from a shake, in VASP (24 atoms): 1,140 s on 32 vCPUs (AMD EPYC).", "r²SCAN single point of a slab, in VASP, 4 runs (24 atoms): 224 to 1,905 s each on 32 vCPUs (AMD EPYC).", "r²SCAN single point of the closed cell, in VASP (24 atoms): 336 s on 32 vCPUs (AMD EPYC).", "r²SCAN single point of a partly opened cut, in VASP, 11 runs (24 atoms): 225 to 647 s each on 32 vCPUs (AMD EPYC, Intel Xeon).", "PBEsol relaxation of the crystal, in VASP (6 atoms): 117 s on 32 vCPUs (AMD EPYC).", "PBEsol single point of the closed cell, in VASP (24 atoms): 117 s on 32 vCPUs (AMD EPYC).", "PBEsol single point of a slab, in VASP, 2 runs (24 atoms): 338 to 370 s each on 32 vCPUs (AMD EPYC).", "PBEsol single point of a partly opened cut, in VASP (24 atoms): 316 s on 32 vCPUs (AMD EPYC).", "RPBE relaxation of the crystal, in VASP (6 atoms): 116 s on 32 vCPUs (Intel Xeon).", "RPBE single point of the closed cell, in VASP (24 atoms): 129 s on 32 vCPUs (AMD EPYC).", "RPBE single point of a slab, in VASP, 2 runs (24 atoms): 330 to 385 s each on 32 vCPUs (AMD EPYC, Intel Xeon).", "RPBE single point of a partly opened cut, in VASP (24 atoms): 309 s on 32 vCPUs (AMD EPYC).", "r²SCAN+rVV10 single point of the closed cell, in VASP (24 atoms): 345 s on 32 vCPUs (AMD EPYC).", "r²SCAN+rVV10 single point of a slab, in VASP, 2 runs (24 atoms): 601 to 637 s each on 32 vCPUs (AMD EPYC, Intel Xeon).", "r²SCAN+rVV10 single point of a partly opened cut, in VASP (24 atoms): 500 s on 32 vCPUs (Intel Xeon).", "a search of faces in a wider cell on the learned potential PET-MAD, 6 runs (48 atoms): 417 to 1,536 s each on 16 vCPUs (AMD EPYC).", "r²SCAN phonons and stiffness of the unstrained crystal, in VASP (36 atoms): 5,038 s on 32 vCPUs (AMD EPYC)."]}